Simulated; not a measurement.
{"formula": "Hf4Fe4Ge7", "space_group": "I4/mmm", "property": "Bader charges", "method": {"name": "r²SCAN, with Bader's analysis of the density", "program": "our DFT code", "known_error": "In our tests on over 100 crystals, our DFT code's and VASP's mean charges of an element differed by 0.01 e in the median, and by about 0.3 e at most, in perchlorates, where our DFT code's match a calculation with all the electrons."}, "notes": ["Sites are numbered by element in the order of the structure's list, and are given only where an element's atoms differ by 0.05 e or more.", "A Bader charge is not an oxidation state: in a salt it's usually smaller, and in an alloy it also counts how the atoms share the space.", "Our own script averages the atoms' charges, and gives any maximum of the density on a bond between two like atoms of a non-metal or metalloid to those atoms.", "Electrons between the atoms, as in an electride, count as an atom's unless the density has a maximum there.", "The values leave out spin–orbit coupling.", "The remaining notes are on the crystal's structure and ground state.", "r²SCAN puts the magnetic metals Cr, Fe and Co too low in energy beside many of their compounds, so one that has been made can seem unstable, most of all where that element is among its competing phases.", "r²SCAN can give a metal moments that are too large, or that the real one lacks, and can choose the wrong order."], "structure": {"cell": {"a": 13.399, "c": 5.129}, "sites": [["Hf", "8h", 0.3635, 0.3635, 0], ["Hf", "8i", 0.1934, 0, 0], ["Fe", "16k", 0.1489, 0.6489, 0.25], ["Ge", "4e", 0, 0, 0.2498], ["Ge", "8h", 0.2043, 0.2043, 0], ["Ge", "8i", 0.4066, 0, 0], ["Ge", "8j", 0.2138, 0.5, 0]], "relaxed_in": "r²SCAN", "starting_structure": "a calculated one from the Materials Project"}, "values": {"mean_charges_e": {"Hf": 1.41, "Fe": 0.05, "Ge": -0.83}, "charges_of_unlike_sites_e": {"Ge1": -1.39, "Ge2": -1.08, "Ge3": -0.22, "Ge4": -0.92}, "mean_basin_volumes_Å3": {"Hf": 14.4, "Fe": 11.8, "Ge": 17.9}}, "ground_state": {"method": "r²SCAN", "program": "our DFT code", "energy_above_hull_meV_per_atom": 10, "magnetic_order": "antiferromagnetic"}, "run_times": {"this_property": ["Our DFT code, r²SCAN single point with Bader charges (60 atoms, 108 k-points, spin-polarised): 6.7 min on 16 vCPUs (AMD EPYC)."]}}